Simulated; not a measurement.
{"formula": "Zn2InGa", "space_group": "Cmcm", "property": "electric field gradients and quadrupole couplings", "method": {"name": "r²SCAN", "program": "dft", "known_error": "In our tests on 74 crystals, 83 quadrupole couplings of various elements lay typically 10% from the measured ones, and within 25% four times in five, though small ones can be far off."}, "notes": ["The gradients are for atoms at rest. Vzz is the tensor's principal value of largest size. A coupling is the size of eQVzz/h, for the isotope's tabulated quadrupole moment Q (Stone, IAEA, INDC(NDS)-0833, 2021).", "Spin–orbit coupling is left out, which can move the gradients at and beside In. In our tests it moved some heavy elements' by next to nothing, and Bi's in Bi₂Se₃ by over half."], "caution": "Some of these results are doubtful; see the notes after them.", "structure": {"cell": {"a": 4.106, "b": 10.376, "c": 6.945}, "sites": [["Zn", "8f", 0, 0.1264, 0.0591], ["In", "4c", 0, 0.4507, 0.25], ["Ga", "4c", 0, 0.7392, 0.25]], "relaxed_in": "r²SCAN", "starting_structure": "a calculated one from the Alexandria database"}, "values": {"sites": {"Zn": {"Vzz_1e21_V_per_m2": -2.9, "asymmetry": 0.11, "isotope": "67Zn", "quadrupole_coupling_size_MHz": 8.55, "highest_NQR_line_MHz": 2.56}, "In": {"Vzz_1e21_V_per_m2": 3.47, "asymmetry": 0.93, "isotope": "115In", "quadrupole_coupling_size_MHz": 64.9, "highest_NQR_line_MHz": 10.0}, "Ga": {"Vzz_1e21_V_per_m2": -3.32, "asymmetry": 0.74, "Vzz_axis": "along c", "isotope": "69Ga", "quadrupole_coupling_size_MHz": 13.7, "highest_NQR_line_MHz": 7.47}}}, "ground_state": {"method": "r²SCAN", "program": "dft", "energy_above_hull_meV_per_atom": 92, "magnetic_order": "none"}, "notes_on_the_results": {"notes": ["By Löwdin's projections, Ga's p orbital along the axis of Vzz holds 1.02 electrons, and the two across it 0.89 each on average. These counts move charge from anions to cations, so they compare only between sites with like neighbours, and to about 0.03 electron. In our tests an imbalance of under 0.2 electron followed the gradient poorly.", "At Zn and In, a coarser mesh of k-points may change the gradient by up to a quarter, or by 0.04 × 10²¹ V/m² where it is small.", "Where the asymmetry is near 1, Vzz's sign and axis say little."]}, "run_times": {"this_property": ["r²SCAN single point with electric field gradients, 2 runs (8 atoms): 13 s (1,344 k-points) and 22 s (2,700 k-points) on 16 vCPUs (AMD EPYC).", "r²SCAN single point (8 atoms, 600 k-points): 31 s on 4 vCPUs (AMD EPYC).", "Together these used 11 vCPU-minutes."]}}